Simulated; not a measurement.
{"formula": "Cs2Cu3ZrF12", "space_group": "R-3m", "property": "lattice thermal conductivity", "of": {"temperature_K": 300}, "method": {"name": "harmonic phonons by finite displacements in r²SCAN", "program": "Our DFT code for the forces and phonopy 4.13 for the interpolation, with our own scripts for the force constants and sums", "known_error": "In our tests of r²SCAN, 11 of 136 crystals with a measured structure had an imaginary mode, and in 7 crystals whose lowest mode was at 20i to 73i cm⁻¹, VASP's lay within 9 cm⁻¹ of it."}, "notes": ["Its magnetic state has less symmetry than its space group, as has any distortion that comes with it, which can split modes, and where it makes two kinds of one named point, the softer is listed.", "Wavevectors q are in the reciprocal axes of the conventional cell.", "The remaining notes are on the crystal's structure and ground state.", "r²SCAN can choose the wrong magnetic order, or give one to a crystal that really has none."], "caution": "Some of these results are doubtful; see the notes after them.", "structure": {"cell": {"a": 7.138, "c": 20.57}, "sites": [["Cs", "6c", 0, 0, 0.396], ["Cu", "9d", 0.5, 0, 0.5], ["Zr", "3a", 0, 0, 0], ["F", "18h", 0.1299, 0.8701, 0.18], ["F", "18h", 0.1357, 0.8643, 0.9457]], "relaxed_in": "r²SCAN", "starting_structure": "a measured one from the Crystallography Open Database"}, "values": {"conductivity_W_per_m_K": null}, "ground_state": {"method": "r²SCAN", "program": "our DFT code", "energy_above_hull_meV_per_atom": 3, "magnetic_order": "ferrimagnetic", "kind_of_order_is_decided_in_this_method": false}, "notes_on_the_results": {"notes": ["No conductivity was calculated, since the Boltzmann equation needs every phonon to be real.", "There are imaginary modes at 2 of the 6 wavevectors that were calculated. The lowest calculated mode is 26i cm⁻¹ at q = (0, 1/2, 1). It has 89% of its kinetic energy on F and 10% on Cu, and moves the atoms mostly perpendicular to c. F moves furthest. So the crystal would distort at 0 K, unless zero-point motion prevents it. Heat can make such a structure stable, which harmonic phonons can't show.", "The remaining notes are on the crystal's structure and ground state.", "The magnetic order is undecided, since the lowest states are too close to rank with confidence.", "The gap depends on the order: in r²SCAN and on the same k-points, another state, with opposed spins and no net moment, has a gap that is 0.17 eV wider.", "A non-collinear magnetic order, of which none was calculated, is likely to be lower.", "In its magnetic order, a distortion shifts atoms by up to 0.02 Å, which is averaged out in the structure that is given.", "Without a U, the gap in r²SCAN of a compound with moments on an open d shell can be several times too narrow."]}, "run_times": {"this_property": ["Our DFT code, r²SCAN single point, 147 runs (spin-polarised): from 19 s (18 atoms, 128 k-points) to 1.9 min (36 atoms, 64 k-points) on 16 vCPUs (AMD EPYC), summing to 2.6 h.", "Our DFT code, PBEsol+U single point, 4 runs (18 atoms, spin-polarised): from 10 s to 19 s (both of those: 36 k-points) on 4 vCPUs (AMD EPYC), summing to 55 s.", "Our DFT code, PBEsol+U single point (18 atoms, 135 k-points, spin-polarised): 17 s on 16 vCPUs (AMD EPYC).", "Our DFT code, PBEsol+U search for the lowest filling of the orbitals, 2 runs (18 atoms, 2×2×2 k-mesh, spin-polarised, light settings): 11 to 30 s each on 4 vCPUs (AMD EPYC).", "Our DFT code, PBEsol+U relaxation (18 atoms, 36 k-points, spin-polarised, 6 steps): 15 s on 16 vCPUs (AMD EPYC).", "Our DFT code, PBEsol+U single point with band energies, 2 runs (18 atoms, 135 k-points, spin-polarised): 15 s (bands at 23 k-points) and 23 s (bands at 77 k-points) on 16 vCPUs (AMD EPYC).", "Our DFT code, PBEsol+U DFPT permittivity and Born charges with their ground state (18 atoms, 36 k-points, further k-points of its own for the field's response, spin-polarised): 40 s on 16 vCPUs (AMD EPYC).", "phonopy, phonon spectrum and thermal properties from given force constants (18 atoms): 8 s on 4 vCPUs (AMD EPYC).", "phonopy, phonon density of states from given force constants (18 atoms): 4 s on 4 vCPUs (AMD EPYC).", "Together these used 43 vCPU-hours."]}}